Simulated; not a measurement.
{"title": "Dissociative adsorption, on bare RuO₂(110): H₂O dissociates at a bond to H", "sort": "dissociative adsorption", "process": "Steps of this sort occur in chemical vapour and atomic layer deposition. These molecules and this surface are one of many combinations that were calculated for comparison, and need not be a working process.", "equation": "H₂O → OH* + H*", "notation": "A star marks what is bound to the surface.", "surface": "bare RuO₂(110)", "molecules": ["H₂O, water"], "series": [{"series": "on several surfaces: H₂O dissociates at a bond to H", "what_changes": "the surface", "here": "bare RuO₂(110)"}, {"series": "on bare RuO₂(110): HY dissociates at a bond to H", "what_changes": "the molecule HY", "here": "H₂O"}], "method": {"slab": "The slab was cut from the bulk crystal, with 3 trilayers. The lowest is held at the bulk's places. The cell has r²SCAN+rVV10's own lattice constants. For this record DFT relaxed all but the 36 held atoms of the slab's 108 (Ru₃₆O₇₂), in a periodic cell of 11.25 by 11.25 Å at 112° (1.18 nm²) that is 22.5 Å high.", "dft": "Plane-wave PAW DFT in our DFT code, with a cutoff of 540 eV (around which the plane waves fade out), a 3×3 mesh of k-points centred on Γ, Gaussian smearing of 0.2 eV and a dipole correction. Each gas is one molecule in a box, at the same cutoff. Structures were converged on r²SCAN+rVV10's own forces, to 0.03 eV/Å unless a doubt says otherwise, by our optimiser, in which a learned potential only chooses the next point. Each energy is then a single point with a search for lower electronic states, magnetic ones included. That search keeps the metal's magnetic order.", "search": "Paths were searched with the potential PET-MAD (PET-MAD-S 1.6, learned from r²SCAN without spin), with D3(BJ) added. From 4 choices of reacting atoms it relaxed 191 poses with the bonds half made, tried to climb from 14 of them to saddles, and drove the bonds from 20 other starts, and found 26 paths, repeats included. The choices were of these sorts: with the molecule's H brought to an O atom bonded to two Ru, and its O to a Ru atom bonded to five O; with the molecule's H brought to an O atom bonded to three Ru, and its O to a Ru atom bonded to five O; over one Ru atom; with the molecule's H brought to a Ru atom bonded to five O, and its O to a Ru atom bonded to five O. A second learned potential made 131 further searches for saddles and relaxed 200 poses of the adsorbed gas. 4 of the lowest paths were then tried in DFT. The record gives one that runs downhill from the gas if there is one, and otherwise the lowest, preferring those without side reactions. Each saddle has a negative curvature in DFT, and was followed down on both sides. A lower path, or another reaction altogether, may exist. Any barrier between the gas and the path's start wasn't searched for in DFT.", "zero_point_terms": "They are harmonic, from the vibrations of 12 atoms at and around the reacting bonds, with all the others held. Each is for r²SCAN+rVV10's own states, and needn't suit a method whose value is between others.", "warnings": "The optimiser's points go through the program's interface for dynamics, which can warn of a trajectory's energy whenever the search jumps to an unrelated structure. A real change of electronic state at a given structure shows against its single point, and is then listed as a doubt."}, "known_errors": ["This sort of step missed our check against measurements. Against 10 barriers from the gas to the dissociation of H₂, CH₄ and NH₃ on elemental metals, derived from experiments, r²SCAN+rVV10 was off by 0.34 eV on average (55% of their mean size), and too low in 9. Of 24 differences over 0.3 eV between those cases, r²SCAN+rVV10 had the right sign in 24, and was off by 0.26 eV (35%) on average. Most of the references are for a rigid face, where ours relaxes. That of H₂ on Ru is on the way in from the gas, where ours is a later saddle. No precursor was checked.", "In 97 random steps of this kind, searched with one potential, a second search with twice the tries found a path more than 0.1 eV lower, or one with no barrier, in 16, where barriers averaged 0.9 eV. Three slower ones hadn't ended, and neither search can find a mechanism that wasn't among its routes.", "On our structures, mostly of non-metals, VASP's single points repeated 133 of r²SCAN+rVV10's barriers to 0.008 eV on average (1% of their mean size), and 159 reaction energies to 0.012 eV (1%). A finer k-mesh moved such values by under 0.01 eV on average (under 1%), and by 0.17 eV at most.", "Energies are electronic ones, extrapolated to no smearing, with no zero-point, thermal or entropy terms and no spin–orbit coupling. They hold for this slab and coverage, and the slab's size wasn't varied for this case."], "reacting_bonds": {"site_and_mechanism": "with the molecule's H brought to an O atom bonded to two Ru, and its O to a Ru atom bonded to five O", "bonds_to_break": ["H110–O109"], "pairs_that_the_search_drew_together": ["H110–O106", "O109–Ru82"]}, "outcome": "One saddle was found on the path.", "values": [{"quantity": "barrier", "definition": "The energy of the saddle less that of the path's start.", "eV": {"r²SCAN+rVV10": 0.12, "rev-vdW-DF2": 0.07, "RPBE": 0.14}, "agreement": "The slab's 2 methods with dispersion span 0.05 eV, or 42% of r²SCAN+rVV10's value.", "zero_point_term_to_add_eV": {"r²SCAN+rVV10": -0.12}}, {"quantity": "saddle's energy from the gas", "definition": "The energy of the saddle less that of the reactants apart. It's negative where the saddle lies below the gas's level.", "eV": {"r²SCAN+rVV10": -1.3, "rev-vdW-DF2": -1.2, "RPBE": -0.53}, "zero_point_term_to_add_eV": {"r²SCAN+rVV10": 0.01}}, {"quantity": "reverse barrier", "definition": "The energy of the saddle less that of the path's end.", "eV": {"r²SCAN+rVV10": 0.25, "rev-vdW-DF2": 0.1, "RPBE": 0.17}, "agreement": "The slab's 2 methods with dispersion span 0.15 eV, or 60% of r²SCAN+rVV10's value.", "zero_point_term_to_add_eV": {"r²SCAN+rVV10": -0.1}}, {"quantity": "adsorption energy", "definition": "The energy of the path's start less that of the reactants apart. It's negative where the gas binds, before it reacts. Only places near the reacting sites were searched.", "eV": {"r²SCAN+rVV10": -1.42, "rev-vdW-DF2": -1.27, "RPBE": -0.67}, "zero_point_term_to_add_eV": {"r²SCAN+rVV10": 0.13}}, {"quantity": "reaction energy", "definition": "The energy of the path's end less that of the reactants apart. It's negative where the step releases energy. The product is the minimum in which this path ends, and may not be the lowest.", "eV": {"r²SCAN+rVV10": -1.55, "rev-vdW-DF2": -1.3, "RPBE": -0.7}, "zero_point_term_to_add_eV": {"r²SCAN+rVV10": 0.1}}], "rate_constants": {"about": "log₁₀ of rates in s⁻¹ over one saddle at one site, by harmonic transition-state theory. Each takes its method's energies, and r²SCAN+rVV10's quantum vibrations of the atoms that the zero-point terms cover, with those under 50 cm⁻¹ raised to that. The spread is that of the methods with dispersion. It isn't the whole error, since tunnelling, other paths, anharmonic motion and the other atoms' entropy are left out. None is given where a barrier is too low for the theory, or from a molecule that the method binds by under 3kT. They haven't been checked against measurements, and aren't rates of growth or etching.", "tables": [{"of": "Backwards from the path's end over the saddle.", "rates": [{"celsius": 100, "log10_per_second": {"r²SCAN+rVV10": 10.3, "rev-vdW-DF2": null, "RPBE": 11.4}}, {"celsius": 200, "log10_per_second": {"r²SCAN+rVV10": 10.7, "rev-vdW-DF2": null, "RPBE": 11.6}}, {"celsius": 300, "log10_per_second": {"r²SCAN+rVV10": 11.0, "rev-vdW-DF2": null, "RPBE": 11.7}}, {"celsius": 400, "log10_per_second": {"r²SCAN+rVV10": 11.2, "rev-vdW-DF2": null, "RPBE": 11.8}}]}]}, "notes": ["A separate search over sites and conformers found no product of this equation alone that lies more than 0.05 eV below this path's.", "In the potential, 2 of the 26 paths that were found reached the product with no saddle.", "In rev-vdW-DF2 the atoms' moments differ much from r²SCAN+rVV10's in the surface before the step, the path's start, the saddle and the path's end.", "In RPBE the atoms' moments differ much from r²SCAN+rVV10's in the surface before the step, the path's start, the saddle and the path's end."], "states": {"about": "All of these are r²SCAN+rVV10's, unless a key names another method. An atom's number is its place in the cell, and a bonded neighbour is any atom within about 1.3 times the sum of the covalent radii, which at a saddle can be a mere contact. Energies count from the surface before the step, with any arriving gas far away. An imaginary wavenumber is from DFT's curvature along a direction that the optimiser's model gave, so its size is a lower limit. Stiff vibrations are the harmonic ones above 1300 cm⁻¹, of the atoms around the reacting bonds alone. Atoms' moments are Hirshfeld's. Where a molecule has no bound empty level, its LUMO is a state of its box. A d band's centre is taken from 10 eV below the Fermi level to 5 eV above. The dipole is the whole cell's, and is positive where its positive end is on top.", "in_order": [{"state": "the surface before the step", "is": "a minimum", "bonded_neighbours_Å": {"Ru82": "O70 1.85, O94 1.97, O99 1.97, O92 1.97, O102 1.97", "O106": "Ru88 1.91, Ru86 1.91"}, "bader_charges_e": {"Ru82": 1.73, "O106": -0.82}, "moments_muB": {"cell": 10.12, "Ru82": -0.88, "O106": 0.41}, "work_function_eV": 5.67, "d_band_centres_from_the_fermi_level_eV": {"Ru82": -1.42}, "cell's_moment_by_method_muB": {"r²SCAN+rVV10": 10.1, "rev-vdW-DF2": 6.4, "RPBE": 7.6}, "dipole_e_Å": 0.07}, {"state": "the arriving gas", "is": "a molecule of H₂O", "lengths_Å": {"H110–O109": 0.96}, "stiff_vibrations_per_cm": [1642, 3811, 3913], "bonded_neighbours_Å": {"O109": "H110 0.96, H111 0.96", "H110": "O109 0.96"}, "bader_charges_e": {"O109": -1.13, "H110": 0.57}, "homo_lumo_gap_eV": {"r²SCAN+rVV10": 7.22}}, {"state": "the path's start", "is": "a minimum", "energy_eV": -1.42, "lengths_Å": {"H110–O109": 0.99, "H110–O106": 1.81, "O109–Ru82": 2.16}, "stiff_vibrations_per_cm": [1615, 3194, 3792], "bonded_neighbours_Å": {"Ru82": "O70 1.89, O102 1.98, O92 1.98, O94 1.99, O99 1.99, O109 2.16", "O106": "Ru88 1.94, Ru86 1.94", "O109": "H111 0.96, H110 0.99, Ru82 2.16", "H110": "O109 0.99"}, "bader_charges_e": {"Ru82": 1.8, "O106": -0.91, "O109": -1.16, "H110": 0.64, "sum over the atoms from the gas": 0.09}, "moments_muB": {"cell": 10.04, "Ru82": -0.86, "O106": 0.33, "O109": 0.0, "H110": 0.0}, "work_function_eV": 5.31, "dipole_e_Å": 0.31}, {"state": "the saddle", "is": "a saddle", "energy_eV": -1.3, "lengths_Å": {"H110–O109": 1.2, "H110–O106": 1.24, "O109–Ru82": 2.07}, "imaginary_wavenumber_per_cm": 1015, "stiff_vibrations_per_cm": [1350, 1585, 3787], "bonded_neighbours_Å": {"Ru82": "O70 1.91, O92 1.98, O102 1.98, O99 1.99, O94 1.99, O109 2.07", "O106": "H110 1.24, Ru86 2.00, Ru88 2.00", "O109": "H111 0.96, H110 1.20, Ru82 2.07", "H110": "O109 1.20, O106 1.24"}, "bader_charges_e": {"Ru82": 1.84, "O106": -1.0, "O109": -1.12, "H110": 0.63, "sum over the atoms from the gas": 0.08}, "moments_muB": {"cell": 9.55, "Ru82": -0.97, "O106": 0.17, "O109": -0.02, "H110": 0.0}, "work_function_eV": 5.58, "dipole_e_Å": 0.13}, {"state": "the path's end", "is": "a minimum", "energy_eV": -1.55, "lengths_Å": {"H110–O109": 2.04, "H110–O106": 0.98, "O109–Ru82": 1.93}, "stiff_vibrations_per_cm": [3542, 3771], "bonded_neighbours_Å": {"Ru82": "O109 1.93, O70 1.96, O99 1.98, O92 1.98, O102 1.99, O94 2.00", "O106": "H110 0.98, Ru86 2.05, Ru88 2.05", "O109": "H111 0.97, Ru82 1.93", "H110": "O106 0.98"}, "bader_charges_e": {"Ru82": 1.91, "O106": -1.09, "O109": -1.06, "H110": 0.62, "sum over the atoms from the gas": 0.14}, "moments_muB": {"cell": 9.15, "Ru82": -1.16, "O106": 0.07, "O109": -0.13, "H110": 0.0}, "work_function_eV": 5.63, "dipole_e_Å": 0.1}]}, "structures": {"about": "Positions in Å of the reacting groups and the atoms that hold them, with the vacuum along +z. The slab is periodic in its plane, so two bonded atoms may be printed a cell apart. The minima and saddles are r²SCAN+rVV10's.", "the path's start": "O70 1.76 2.59 11.59; Ru82 1.79 2.64 13.47; Ru86 2.26 6.11 13.64; Ru88 4.84 4.36 13.65; O92 1.16 4.52 13.53; O94 3.77 2.75 13.54; O99 2.40 0.76 13.64; O102 -0.18 2.51 13.61; O106 3.49 5.15 14.79; O109 1.95 3.03 15.59; H110 2.55 3.82 15.57; H111 2.39 2.33 16.08", "the saddle": "O70 1.75 2.58 11.59; Ru82 1.80 2.67 13.50; Ru86 2.26 6.12 13.62; Ru88 4.85 4.37 13.62; O92 1.17 4.54 13.47; O94 3.79 2.77 13.48; O99 2.42 0.79 13.67; O102 -0.17 2.53 13.64; O106 3.44 5.07 14.85; O109 2.05 3.18 15.49; H110 2.77 4.13 15.30; H111 2.53 2.52 16.00", "the path's end": "O70 1.77 2.60 11.61; Ru82 1.78 2.64 13.57; Ru86 2.23 6.13 13.60; Ru88 4.87 4.34 13.60; O92 1.17 4.53 13.54; O94 3.78 2.76 13.52; O99 2.40 0.76 13.65; O102 -0.20 2.51 13.60; O106 3.51 5.17 14.89; O109 1.86 2.86 15.49; H110 3.06 4.51 15.45; H111 1.97 2.01 15.94"}, "notes_on_the_results": {"doubts": ["This slab's lowest state is magnetic in r²SCAN+rVV10, and more weakly so in RPBE, which wasn't checked against a measurement."]}, "run_times": ["search for the step's paths with the learned potential PET-MAD and D3(BJ) (111 atoms): 1,043 s on 16 vCPUs (AMD EPYC).", "first guesses at the step's saddles with the learned potential PET-MAD and D3(BJ) (111 atoms): 294 s on 16 vCPUs (AMD EPYC).", "searches for saddles and their ends with a learned potential, and not DFT, 3 runs (111 atoms): 6 to 42 s each on one shared H100.", "turning groups about their bonds, with no energies: 2 s on 4 vCPUs (AMD EPYC).", "relaxations with a learned potential, and not DFT, 2 runs (111 atoms): 26 to 39 s each on one shared H100.", "checks of the proposed structures with the learned potential PET-MAD and D3(BJ), 2 runs (111 atoms): 25 to 108 s each on 8 vCPUs (AMD EPYC).", "r²SCAN+rVV10 relaxation in our DFT code, with the learned potential PET-MAD choosing the steps, 7 runs (108 to 111 atoms): 379 to 1,454 s each on 32 vCPUs (AMD EPYC, Intel Xeon).", "r²SCAN+rVV10 single point in our DFT code, with a search for lower electronic states, 10 runs (108 to 111 atoms): 259 to 945 s each on 32 vCPUs (AMD EPYC, Intel Xeon).", "r²SCAN+rVV10 relaxation of a molecule in our DFT code, with the learned potential PET-MAD choosing the steps (3 atoms): 12 s on 8 vCPUs (AMD EPYC).", "r²SCAN+rVV10 single point of a molecule in our DFT code, with a search for lower electronic states (3 atoms): 15 s on 8 vCPUs (AMD EPYC).", "r²SCAN+rVV10 search for saddles and their ends in our DFT code, with the learned potential PET-MAD choosing the steps (111 atoms): 3,347 s on 32 vCPUs (AMD EPYC).", "search for the lowest product with the learned potential PET-MAD and D3(BJ) (111 atoms): 318 s on 16 vCPUs (AMD EPYC).", "rev-vdW-DF2 single point of a molecule in our DFT code, with a search for lower electronic states (3 atoms): 11 s on 8 vCPUs (AMD EPYC).", "RPBE single point of a molecule in our DFT code, with a search for lower electronic states (3 atoms): 6 s on 8 vCPUs (AMD EPYC).", "rev-vdW-DF2 single point in our DFT code, with a search for lower electronic states (108 atoms): 233 s on 32 vCPUs (AMD EPYC).", "RPBE single point in our DFT code, with a search for lower electronic states (108 atoms): 485 s on 32 vCPUs (Intel Xeon).", "rev-vdW-DF2 single points on 3 structures in our DFT code, with a search for lower electronic states (111 atoms): 633 s on 32 vCPUs (AMD EPYC).", "RPBE single points on 3 structures in our DFT code, with a search for lower electronic states (111 atoms): 731 s on 32 vCPUs (AMD EPYC).", "r²SCAN+rVV10 force constants by finite differences in our DFT code, 4 runs (108 to 111 atoms): 2,032 to 5,035 s each on 32 vCPUs (AMD EPYC, Intel Xeon).", "r²SCAN+rVV10 force constants by finite differences in our DFT code (3 atoms): 35 s on 8 vCPUs (AMD EPYC)."]}